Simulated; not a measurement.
{"formula": "K4Au2BiSb", "space_group": "Amm2", "property": "refractive index and optical absorption", "method": {"name": "r²SCAN+rVV10 by independent particles, moved to HSE06's gap, without excitons, local fields, phonons or spin–orbit coupling", "program": "dft", "known_error": "In our tests on 54 crystals with direct gaps over 1.2 eV, it missed the refractive index measured below the gap by 3% on average, while Abbe numbers were about a quarter too high, and absorption near the edge was often only half the measured."}, "notes": ["If p, d or f levels of Au, Bi and Sb form a band edge, spin–orbit coupling mixes them, which can brighten a weak or forbidden transition, though not one that parity forbids, and can shrink the spread between polarisations.", "The onsets share the error of HSE06's gap. In our tests on 150 semiconductors to which it gave 1 to 4 eV, HSE06 missed the measured gap by 0.3 eV on average, and was up to about 1 eV too narrow in ionic ones.", "The remaining notes are on the crystal's structure and ground state.", "With spin–orbit coupling a gap in r²SCAN+rVV10 is usually too narrow, so it needn't be nearer the real one than the gap without."], "caution": "Some of these results are doubtful; see the notes after them.", "values": {"refractive_index_at_long_wavelengths": 2.85, "electronic_permittivity": 8.12, "refractive_index_at_589_nm": 3.95, "refractive_index_at_589_nm_by_polarisation": {"along a": 4.12, "along b": 2.88, "along c": 4.65}, "birefringence_at_long_wavelengths": 0.722, "birefringence_at_589_nm": 1.763, "abbe_number": null, "onset_of_direct_absorption_at_1_per_μm_eV": 1.83, "onset_above_band_gap_eV": 0.37, "onset_of_direct_absorption_at_10_per_μm_eV": 2.24, "direct_absorption_at_589_nm_per_μm": 4.1, "efficiency_of_an_ideal_solar_cell_0.5_μm_thick_by_direct_absorption_percent": 21.1}, "structure": {"cell": {"a": 6.516, "b": 10.476, "c": 7.861}, "sites": [["K", "4d", 0, 0.1686, 0], ["K", "4e", 0.5, 0.1719, 0.3448], ["Au", "4c", 0.2547, 0, 0.6789], ["Bi", "2a", 0, 0, 0.4013], ["Sb", "2b", 0.5, 0, 0.9493]], "relaxed_in": "r²SCAN+rVV10", "starting_structure": "a calculated one from the Open Quantum Materials Database"}, "ground_state": {"method": "r²SCAN+rVV10", "program": "dft", "energy_above_hull_meV_per_atom": 1, "magnetic_order": "none"}, "notes_on_the_results": {"notes": ["Every transition is moved up by 0.29 eV, which makes the least direct gap 1.59 eV, as in HSE06. The band gap in HSE06 is 1.47 eV, and without phonons nothing is absorbed between the two.", "The transition across r²SCAN+rVV10's least direct gap, at Γ, is weak: its Kane energy 2|p|²/m is 0.39 eV, as a mean over polarisations (0.00 along a, 1.2 along b and 0.00 along c). The first transition at that point whose mean Kane energy is 1 eV or more lies 0.46 eV higher.", "Some polarisation reaches 1 per μm at 1.65 eV, and at 2.10 eV all of them do, a spread of 0.45 eV. By axis, it is first reached at 2.10 eV along a, 1.65 eV along b and 2.00 eV along c.", "Up to 9 eV, the mean ε₂, smoothed by 0.1 eV, has peaks of 21 at 2.9 eV and 5.0 at 5.3 eV.", "Light of 589 nm lies above the direct gap, so the index there is the real part of a complex one, which we haven't tested and which can change fast with the wavelength. The mean index rises by 0.7016 from 656 to 486 nm, for an Abbe number of 4.2, which doesn't count, since the crystal absorbs at or near those wavelengths.", "Sunlight (AM1.5G) offers 30.3 mA/cm² above the band gap of 1.47 eV, of which a film 500 nm thick on a mirror, with no reflection at its front, absorbs 19.8 by direct transitions. With only the radiative loss of a perfect absorber with that gap, a film's efficiency would be 21.1%.", "Spin–orbit coupling, which is left out, narrows the least direct gap by 0.16 eV, and may move the onsets by as much. The absorption at 589 nm could then be much stronger.", "The remaining notes are on the crystal's structure and ground state.", "Spin–orbit coupling narrows the gap in r²SCAN+rVV10 little, if at all. In our tests on such compounds of Pb, Bi or Po, that gap was typically 20 to 30% narrower than HSE06's, which may itself be too wide."]}, "run_times": {"this_property": ["HSE06 single point with band energies (8 atoms, 64 k-points, bands at 2 k-points): 35 s on 16 vCPUs (Intel Xeon).", "r²SCAN+rVV10 single point with independent-particle optics (8 atoms, 72 k-points, 36-point k-mesh for the optics, 99 bands, k·p interpolation between the k-points): 73 s on 4 vCPUs (Intel Xeon).", "r²SCAN+rVV10 single point with independent-particle optics (8 atoms, 72 k-points, 1 k-point for the optics, 14 empty bands): 48 s on 4 vCPUs (Intel Xeon).", "Together these used 17 vCPU-minutes."]}}